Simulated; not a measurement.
{"formula": "Ba5InTe6", "space_group": "C2/m", "property": "band gap", "method": {"name": "HSE06, without phonons or spin–orbit coupling, but for the values that name the coupling", "program": "dft", "known_error": "We have no test on such magnets, and in our tests on 44 magnetic insulators of 3d metals HSE06 missed the measured gap by 0.7 eV on average."}, "notes": ["Whether the gap is direct is judged in the zone of the magnetic cell, which is twice as large as the crystal's primitive cell and folds its bands.", "That is with the moments along c, and is only an estimate, since a magnet's band edges may be other states in the two methods.", "The remaining notes are on the crystal's structure and ground state.", "r²SCAN+rVV10 can choose the wrong magnetic order, or give one to a crystal that really has none."], "caution": "The crystal's structure or ground state is in some doubt; see the notes after the results.", "structure": {"cell": {"a": 8.466, "b": 14.666, "c": 8.469, "beta": 109.49}, "sites": [["Ba", "2a", 0, 0, 0], ["Ba", "4g", 0, 0.3312, 0], ["Ba", "4h", 0, 0.1661, 0.5], ["In", "2d", 0, 0.5, 0.5], ["Te", "4i", 0.2628, 0, 0.7423], ["Te", "8j", 0.2396, 0.3408, 0.7408]], "relaxed_in": "r²SCAN+rVV10", "starting_structure": "a calculated one from the Alexandria database"}, "values": {"band_gap_eV": 0.48, "gap_type": "indirect", "least_direct_gap_eV": 0.54, "band_gap_with_spin_orbit_eV": 0.46, "sizes_of_the_largest_moments_within_atomic_spheres_μB": {"In": 0.28}}, "ground_state": {"method": "r²SCAN+rVV10", "program": "dft", "energy_above_hull_meV_per_atom": 92, "band_gap_eV": 0.22, "band_gap_with_spin_orbit_eV": 0.2, "magnetic_order": "antiferromagnetic"}, "notes_on_the_results": {"notes": ["The gap with spin–orbit coupling is HSE06's, less the 0.02 eV that the coupling takes from the gap in r²SCAN+rVV10 on this structure.", "The coupling changes the ground state's gap by at most a third, and on average narrows its direct gaps by under a third of the least one, so the bands are taken not to be inverted by it.", "The remaining notes are on the crystal's structure and ground state.", "The ground state's band edges weren't searched for again with spin–orbit coupling, so its gap with that may be too wide."]}, "run_times": {"this_property": ["HSE06 single point with band energies, 4 runs (24 atoms, 9 k-points, spin-polarised): from 74 s (bands at 7 k-points) to 2.3 min (bands at 12 k-points) on 32 vCPUs (AMD EPYC), summing to 6.9 min."]}}